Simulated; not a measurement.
{"series": "Guests on Y's site in Y3Al5O12 (Ia-3d)", "what_changes": "the guest", "about": "These values are gathered from the members' own records, and the series may have further members that aren't given here. A pair of members is compared in the methods that have both. The methods disagree on it if two put it in opposite orders, each by more than any stated margin, and it's otherwise too close to tell if one is within that margin. Signs are counted likewise. A percentage is null where the mean size is within the margin. Agreement between methods doesn't show that they're right.", "quantities": [{"quantity": "the donor level, at which it stops being positive, in eV below the conduction-band bottom", "methods_and_checks": ["Each member is one guest atom in a supercell at one k-point, corrected for the cell's size, and usually by a larger cell in r²SCAN, which in narrow gaps has four. With VASP its structures were searched for in PBEsol and relaxed in r²SCAN, with rVV10 where that is named. The hybrids HSE06 and DD-RSH-CAM, in our DFT code, start mainly from those and from each other's, and r²SCAN's levels are set against HSE06's band edges, so the three aren't independent. Spin–orbit coupling is left out. Where an element has several sites, members may be on different ones. A value that isn't settled is left out, and the members' own records have further doubts. On 104 measured levels r²SCAN was 14% of the gap off on average, which passed our mark. It missed on 3d metals on a site and in Ge. On 105 measured levels HSE06 was 13% of the gap off on average, which passed our mark. It missed on 3d metals on a site, on interstitials and in Ge. On 98 measured levels DD-RSH-CAM was 16% of the gap off on average, which passed our mark. It missed on 3d metals on a site, on interstitials, in Ge, on single acceptors, on interstitial hydrogen and on 3d metals. The tests of the method as it's run here weren't blind: the calculation, and our rules for which values count, were refined after results on those cases had been seen, though nothing was fitted to them. In earlier blind tests against measurement, all three passed our mark on hydrogen and missed it on single donors, and r²SCAN passed it on 3d metals and missed it on single acceptors. A level in the gap is never negative, so the tally of signs says nothing here."], "members": [{"member": "Li", "note": "None is counted, though there may be one, in r²SCAN. In DD-RSH-CAM a state came from a start with a further trapped hole, which r²SCAN wasn't given.", "HSE06": 5.68, "DD-RSH-CAM": 6.2}, {"member": "B", "note": "It rests on a trapped carrier's orbital in r²SCAN.", "r²SCAN": 4.62, "HSE06": 5.23, "DD-RSH-CAM": 5.59}, {"member": "C", "r²SCAN": 2.9, "HSE06": 2.62, "DD-RSH-CAM": 3.12}, {"member": "Na", "note": "None is counted, though there may be one, in r²SCAN. In HSE06 and DD-RSH-CAM a state came from a start with a further trapped hole, which r²SCAN wasn't given.", "HSE06": 5.52, "DD-RSH-CAM": 6.29}, {"member": "Mg", "note": "It isn't settled in r²SCAN. In DD-RSH-CAM a state came from a start with a further trapped hole, which r²SCAN wasn't given.", "HSE06": 5.34, "DD-RSH-CAM": 6.03}, {"member": "Si", "note": "It is (+1/−1) in HSE06.", "r²SCAN": 1.7, "HSE06": 1.64, "DD-RSH-CAM": 2.24}, {"member": "P", "note": "It is (+2/0) in each method.", "r²SCAN": 3.48, "HSE06": 3.43, "DD-RSH-CAM": 3.85}, {"member": "K", "note": "None is counted, though there may be one, in r²SCAN. In HSE06 and DD-RSH-CAM a state came from a start with a further trapped hole, which r²SCAN wasn't given.", "HSE06": 5.71, "DD-RSH-CAM": 6.19}, {"member": "Ca", "note": "It is (+1/−1) in HSE06. None is counted, though there may be one, in r²SCAN. It was also given starting structures that our other runs suggested, which other members may have lacked.", "HSE06": 5.51, "DD-RSH-CAM": 6.21}, {"member": "Sc", "note": "It is (+2/0) in HSE06 and DD-RSH-CAM. It rests on a trapped carrier's orbital in r²SCAN.", "r²SCAN": 5.33, "HSE06": 5.75, "DD-RSH-CAM": 6.34}, {"member": "Ti", "r²SCAN": 2.95, "HSE06": 3.33, "DD-RSH-CAM": 4.32}, {"member": "V", "note": "It was also given starting structures that our other runs suggested, which other members may have lacked.", "r²SCAN": 4.06, "HSE06": 4.46, "DD-RSH-CAM": 5.84}, {"member": "Cr", "note": "It is (+3/0) in DD-RSH-CAM. It was also given starting structures that our other runs suggested, which other members may have lacked.", "r²SCAN": 4.55, "HSE06": 5.08, "DD-RSH-CAM": 6.41}, {"member": "Fe", "r²SCAN": 5.29, "HSE06": 5.68, "DD-RSH-CAM": 6.06}, {"member": "Co", "r²SCAN": 5.33, "HSE06": 5.56, "DD-RSH-CAM": 5.91}, {"member": "Ni", "r²SCAN": 5.15, "HSE06": 5.35, "DD-RSH-CAM": 6.08}, {"member": "Zn", "note": "None is counted, though there may be one, in r²SCAN.", "HSE06": 5.56, "DD-RSH-CAM": 6.0}, {"member": "Ga", "note": "It rests on a trapped carrier's orbital in r²SCAN.", "r²SCAN": 4.87, "HSE06": 5.47, "DD-RSH-CAM": 5.83}, {"member": "Ge", "note": "It is (+1/−1) in each method.", "r²SCAN": 3.02, "HSE06": 3.05, "DD-RSH-CAM": 3.51}, {"member": "As", "note": "It is (+2/0) in HSE06 and DD-RSH-CAM.", "r²SCAN": 4.59, "HSE06": 4.68, "DD-RSH-CAM": 5.26}, {"member": "Sr", "note": "It is (+1/−1) in HSE06. None is counted, though there may be one, in r²SCAN.", "HSE06": 5.42, "DD-RSH-CAM": 6.03}, {"member": "Zr", "r²SCAN": 1.28, "HSE06": 1.34, "DD-RSH-CAM": 2.01}, {"member": "Nb", "r²SCAN": 2.01, "HSE06": 2.12, "DD-RSH-CAM": 2.96}, {"member": "Mo", "r²SCAN": 2.22, "HSE06": 2.47, "DD-RSH-CAM": 3.47}, {"member": "Ru", "r²SCAN": 3.72, "HSE06": 3.98, "DD-RSH-CAM": 4.93}, {"member": "Rh", "r²SCAN": 4.21, "HSE06": 4.48, "DD-RSH-CAM": 5.57}, {"member": "Pd", "r²SCAN": 4.67, "HSE06": 5.0, "DD-RSH-CAM": 5.81}, {"member": "Ag", "r²SCAN": 5.22, "HSE06": 5.66, "DD-RSH-CAM": 6.05}, {"member": "Cd", "note": "It isn't settled in r²SCAN.", "HSE06": 5.67, "DD-RSH-CAM": 6.17}, {"member": "In", "note": "It is (+2/0) in HSE06. It rests on a trapped carrier's orbital in r²SCAN.", "r²SCAN": 5.31, "HSE06": 5.81, "DD-RSH-CAM": 6.32}, {"member": "Sn", "note": "It is (+1/−1) in each method.", "r²SCAN": 2.27, "HSE06": 2.39, "DD-RSH-CAM": 2.95}, {"member": "Sb", "note": "It is (+2/0) in HSE06 and DD-RSH-CAM.", "r²SCAN": 3.82, "HSE06": 3.97, "DD-RSH-CAM": 4.56}, {"member": "Ba", "note": "None is counted, though there may be one, in r²SCAN.", "HSE06": 5.65, "DD-RSH-CAM": 6.08}, {"member": "La", "note": "None was found in r²SCAN. It isn't settled in HSE06 and DD-RSH-CAM. It has no larger supercell."}, {"member": "Ce", "r²SCAN": 2.79, "HSE06": 3.22, "DD-RSH-CAM": 3.88}, {"member": "Gd", "note": "None was found in r²SCAN. None is counted, though there may be one, in DD-RSH-CAM. It isn't settled in HSE06. Its 4f electrons are held in the core."}, {"member": "Er", "note": "None was found in r²SCAN. None is counted, though there may be one, in DD-RSH-CAM. It isn't settled in HSE06. Its 4f electrons are held in the core."}, {"member": "Hf", "note": "It isn't settled in r²SCAN.", "HSE06": 0.81, "DD-RSH-CAM": 1.4}, {"member": "Ta", "r²SCAN": 1.27, "HSE06": 1.28, "DD-RSH-CAM": 2.02}, {"member": "W", "r²SCAN": 1.57, "HSE06": 1.59, "DD-RSH-CAM": 2.26}, {"member": "Re", "r²SCAN": 2.29, "HSE06": 2.33, "DD-RSH-CAM": 3.01}, {"member": "Ir", "r²SCAN": 3.41, "HSE06": 3.49, "DD-RSH-CAM": 4.4}, {"member": "Au", "note": "It rests on a trapped carrier's orbital in r²SCAN. It has no larger supercell.", "r²SCAN": 4.73, "HSE06": 5.33, "DD-RSH-CAM": 6.04}, {"member": "Pb", "note": "It is (+1/−1) in DD-RSH-CAM. It isn't settled in r²SCAN.", "HSE06": 3.65, "DD-RSH-CAM": 4.26}, {"member": "Bi", "r²SCAN": 4.66, "HSE06": 4.88, "DD-RSH-CAM": 5.6}], "agreement": {"margin": 0.05, "all methods": {"on_each_member's_sign": {"agree": 42, "disagree": 0}, "on_each_pair's_order": {"agree": 732, "disagree": 55, "too_close_to_tell": 74}}, "DD-RSH-CAM against HSE06": {"on_each_member's_sign": {"agree": 42, "disagree": 0}, "on_each_pair's_order": {"agree": 750, "disagree": 45, "too_close_to_tell": 66}, "mean_difference": 0.664, "mean_absolute_difference_as_percent_of_the_mean_size": 15.9, "mean_absolute_difference_in_changes_between_members_as_percent_of_their_mean_size": 15.2}, "r²SCAN against HSE06": {"on_each_member's_sign": {"agree": 31, "disagree": 0}, "on_each_pair's_order": {"agree": 436, "disagree": 9, "too_close_to_tell": 20}, "mean_difference": -0.238, "mean_absolute_difference_as_percent_of_the_mean_size": 6.8, "mean_absolute_difference_in_changes_between_members_as_percent_of_their_mean_size": 14.9}}}, {"quantity": "the acceptor level, at which it turns negative, in eV above the valence-band top", "methods_and_checks": ["Each member is one guest atom in a supercell at one k-point, corrected for the cell's size, and usually by a larger cell in r²SCAN, which in narrow gaps has four. With VASP its structures were searched for in PBEsol and relaxed in r²SCAN, with rVV10 where that is named. The hybrids HSE06 and DD-RSH-CAM, in our DFT code, start mainly from those and from each other's, and r²SCAN's levels are set against HSE06's band edges, so the three aren't independent. Spin–orbit coupling is left out. Where an element has several sites, members may be on different ones. A value that isn't settled is left out, and the members' own records have further doubts. On 104 measured levels r²SCAN was 14% of the gap off on average, which passed our mark. It missed on 3d metals on a site and in Ge. On 105 measured levels HSE06 was 13% of the gap off on average, which passed our mark. It missed on 3d metals on a site, on interstitials and in Ge. On 98 measured levels DD-RSH-CAM was 16% of the gap off on average, which passed our mark. It missed on 3d metals on a site, on interstitials, in Ge, on single acceptors, on interstitial hydrogen and on 3d metals. The tests of the method as it's run here weren't blind: the calculation, and our rules for which values count, were refined after results on those cases had been seen, though nothing was fitted to them. In earlier blind tests against measurement, all three passed our mark on hydrogen and missed it on single donors, and r²SCAN passed it on 3d metals and missed it on single acceptors. A level in the gap is never negative, so the tally of signs says nothing here."], "members": [{"member": "Li", "note": "It isn't settled in r²SCAN. In DD-RSH-CAM a state came from a start with a further trapped hole, which r²SCAN wasn't given.", "HSE06": 1.22, "DD-RSH-CAM": 2.67}, {"member": "Be", "note": "It rests on a trapped carrier's orbital in r²SCAN. In HSE06 and DD-RSH-CAM a state came from a start with a further trapped hole, which r²SCAN wasn't given.", "r²SCAN": 2.0, "HSE06": 1.31, "DD-RSH-CAM": 2.75}, {"member": "B", "note": "It is (0/−2) in HSE06 and DD-RSH-CAM.", "r²SCAN": 5.89, "HSE06": 5.97, "DD-RSH-CAM": 7.29}, {"member": "C", "r²SCAN": 4.11, "HSE06": 4.21, "DD-RSH-CAM": 5.46}, {"member": "Na", "note": "It isn't settled in r²SCAN. In HSE06 and DD-RSH-CAM a state came from a start with a further trapped hole, which r²SCAN wasn't given.", "HSE06": 1.09, "DD-RSH-CAM": 2.51}, {"member": "Mg", "note": "It rests on a trapped carrier's orbital in r²SCAN. In DD-RSH-CAM a state came from a start with a further trapped hole, which r²SCAN wasn't given.", "r²SCAN": 1.62, "HSE06": 0.98, "DD-RSH-CAM": 2.44}, {"member": "Si", "note": "It is (+1/−1) in HSE06.", "r²SCAN": 4.74, "HSE06": 4.65, "DD-RSH-CAM": 5.94}, {"member": "P", "note": "It is (0/−2) in each method.", "r²SCAN": 5.0, "HSE06": 5.02, "DD-RSH-CAM": 6.32}, {"member": "K", "note": "It isn't settled in r²SCAN. In HSE06 and DD-RSH-CAM a state came from a start with a further trapped hole, which r²SCAN wasn't given.", "HSE06": 1.1, "DD-RSH-CAM": 2.57}, {"member": "Ca", "note": "It is (+1/−1) in HSE06. It rests on a trapped carrier's orbital in r²SCAN. It was also given starting structures that our other runs suggested, which other members may have lacked.", "r²SCAN": 1.36, "HSE06": 0.77, "DD-RSH-CAM": 2.06}, {"member": "Sc", "r²SCAN": 5.95, "HSE06": 5.98, "DD-RSH-CAM": 7.28}, {"member": "Ti", "r²SCAN": 5.01, "HSE06": 4.95, "DD-RSH-CAM": 5.96}, {"member": "V", "note": "It was also given starting structures that our other runs suggested, which other members may have lacked.", "r²SCAN": 4.57, "HSE06": 4.41, "DD-RSH-CAM": 5.35}, {"member": "Cr", "note": "It was also given starting structures that our other runs suggested, which other members may have lacked.", "r²SCAN": 4.26, "HSE06": 3.84, "DD-RSH-CAM": 4.73}, {"member": "Fe", "r²SCAN": 3.45, "HSE06": 3.09, "DD-RSH-CAM": 4.52}, {"member": "Co", "r²SCAN": 2.23, "HSE06": 1.79, "DD-RSH-CAM": 2.76}, {"member": "Ni", "r²SCAN": 1.81, "HSE06": 1.3, "DD-RSH-CAM": 2.55}, {"member": "Cu", "r²SCAN": 1.67, "HSE06": 1.21, "DD-RSH-CAM": 2.6}, {"member": "Zn", "note": "It rests on a trapped carrier's orbital in r²SCAN.", "r²SCAN": 1.7, "HSE06": 1.13, "DD-RSH-CAM": 2.56}, {"member": "Ga", "note": "It is (0/−2) in each method.", "r²SCAN": 5.02, "HSE06": 4.99, "DD-RSH-CAM": 6.33}, {"member": "Ge", "note": "It is (+1/−1) in each method.", "r²SCAN": 3.23, "HSE06": 3.24, "DD-RSH-CAM": 4.56}, {"member": "As", "note": "It is (0/−2) in each method.", "r²SCAN": 4.92, "HSE06": 4.91, "DD-RSH-CAM": 6.14}, {"member": "Sr", "note": "It is (+1/−1) in HSE06. It rests on a trapped carrier's orbital in r²SCAN.", "r²SCAN": 1.4, "HSE06": 0.87, "DD-RSH-CAM": 2.12}, {"member": "Zr", "r²SCAN": 6.16, "HSE06": 6.24, "DD-RSH-CAM": 7.56}, {"member": "Nb", "r²SCAN": 5.94, "HSE06": 5.94, "DD-RSH-CAM": 7.25}, {"member": "Mo", "r²SCAN": 5.43, "HSE06": 5.26, "DD-RSH-CAM": 6.23}, {"member": "Ru", "r²SCAN": 3.72, "HSE06": 3.58, "DD-RSH-CAM": 4.22}, {"member": "Rh", "r²SCAN": 3.07, "HSE06": 2.84, "DD-RSH-CAM": 3.43}, {"member": "Pd", "r²SCAN": 2.65, "HSE06": 2.34, "DD-RSH-CAM": 2.99}, {"member": "Ag", "r²SCAN": 1.87, "HSE06": 1.5, "DD-RSH-CAM": 2.47}, {"member": "Cd", "note": "It rests on a trapped carrier's orbital in r²SCAN.", "r²SCAN": 1.44, "HSE06": 0.89, "DD-RSH-CAM": 2.2}, {"member": "In", "note": "It is (0/−2) in each method.", "r²SCAN": 5.62, "HSE06": 5.54, "DD-RSH-CAM": 6.79}, {"member": "Sn", "note": "It is (+1/−1) in each method.", "r²SCAN": 3.98, "HSE06": 3.9, "DD-RSH-CAM": 5.13}, {"member": "Sb", "note": "None is counted, though there may be one, in each method."}, {"member": "Ba", "note": "It rests on a trapped carrier's orbital in r²SCAN.", "r²SCAN": 1.59, "HSE06": 0.99, "DD-RSH-CAM": 2.34}, {"member": "La", "note": "It has no larger supercell.", "r²SCAN": 6.17, "HSE06": 6.2, "DD-RSH-CAM": 7.46}, {"member": "Ce", "r²SCAN": 6.08, "HSE06": 6.18, "DD-RSH-CAM": 7.48}, {"member": "Gd", "note": "None was found in r²SCAN. None is counted, though there may be one, in DD-RSH-CAM. It isn't settled in HSE06. Its 4f electrons are held in the core."}, {"member": "Er", "note": "None was found in r²SCAN. None is counted, though there may be one, in DD-RSH-CAM. It isn't settled in HSE06. Its 4f electrons are held in the core."}, {"member": "Hf", "note": "None is counted, though there may be one, in r²SCAN and HSE06.", "DD-RSH-CAM": 7.64}, {"member": "Ta", "r²SCAN": 6.08, "HSE06": 6.13, "DD-RSH-CAM": 7.45}, {"member": "W", "r²SCAN": 5.89, "HSE06": 5.94, "DD-RSH-CAM": 7.13}, {"member": "Re", "r²SCAN": 4.97, "HSE06": 4.82, "DD-RSH-CAM": 5.75}, {"member": "Ir", "r²SCAN": 3.79, "HSE06": 3.54, "DD-RSH-CAM": 4.63}, {"member": "Au", "note": "It has no larger supercell.", "r²SCAN": 2.62, "HSE06": 2.53, "DD-RSH-CAM": 3.36}, {"member": "Pb", "note": "It is (+1/−1) in DD-RSH-CAM. It rests on a trapped carrier's orbital in r²SCAN.", "r²SCAN": 2.87, "HSE06": 2.68, "DD-RSH-CAM": 3.82}, {"member": "Bi", "note": "None is counted, though there may be one, in each method."}], "agreement": {"margin": 0.05, "all methods": {"on_each_member's_sign": {"agree": 42, "disagree": 0}, "on_each_pair's_order": {"agree": 805, "disagree": 18, "too_close_to_tell": 38}}, "HSE06 against DD-RSH-CAM": {"on_each_member's_sign": {"agree": 42, "disagree": 0}, "on_each_pair's_order": {"agree": 815, "disagree": 14, "too_close_to_tell": 32}, "mean_difference": -1.19, "mean_absolute_difference_as_percent_of_the_mean_size": 25.7, "mean_absolute_difference_in_changes_between_members_as_percent_of_their_mean_size": 11.2}, "r²SCAN against DD-RSH-CAM": {"on_each_member's_sign": {"agree": 39, "disagree": 0}, "on_each_pair's_order": {"agree": 700, "disagree": 13, "too_close_to_tell": 28}, "mean_difference": -0.962, "mean_absolute_difference_as_percent_of_the_mean_size": 20.0, "mean_absolute_difference_in_changes_between_members_as_percent_of_their_mean_size": 16.7}}}, {"quantity": "formation energy from the elements at 0 K, with the Fermi level in mid-gap, in eV", "methods_and_checks": ["The guest comes from its element at 0 K, and any atom that it replaces returns to its own, so no compound limits their chemical potentials. The Fermi level is in the middle of HSE06's gap, and each method has its own lowest charge there. The elements have r²SCAN's structures and magnetic orders in each method, but for weak moments and moves worth under 0.05 eV, and any change that r²SCAN found in a larger supercell is added in each. Unless it's noted otherwise, the r²SCAN and rev-vdW-DF2 values are VASP's, shifted by our DFT code's difference from it on single points in r²SCAN. The HSE06 value comes from the same code and supercells as its levels, with no dispersion forces. The rev-vdW-DF2 value comes from single points in VASP on r²SCAN's structures and spins, at each charge within 0.5 eV of the lowest in r²SCAN. HSE06's and rev-vdW-DF2's formation energies haven't been checked against measurements."], "members": [{"member": "Li", "note": "HSE06's value rests on elemental Y, and a hybrid is poorly suited to a metal with partly filled d bands. In DD-RSH-CAM a state came from a start with a further trapped hole, which r²SCAN wasn't given.", "r²SCAN": 6.63, "HSE06": 6.51, "rev-vdW-DF2": 6.25}, {"member": "Be", "note": "HSE06's value rests on elemental Y, and a hybrid is poorly suited to a metal with partly filled d bands. In HSE06 and DD-RSH-CAM a state came from a start with a further trapped hole, which r²SCAN wasn't given.", "r²SCAN": 5.98, "HSE06": 5.8, "rev-vdW-DF2": 5.68}, {"member": "B", "note": "HSE06's value rests on elemental Y, and a hybrid is poorly suited to a metal with partly filled d bands.", "r²SCAN": 6.95, "HSE06": 6.62, "rev-vdW-DF2": 6.76}, {"member": "C", "note": "The shift of VASP's values is 0.27 eV downwards.", "r²SCAN": 12.08, "rev-vdW-DF2": 11.67}, {"member": "Na", "note": "HSE06's value rests on elemental Y, and a hybrid is poorly suited to a metal with partly filled d bands. In HSE06 and DD-RSH-CAM a state came from a start with a further trapped hole, which r²SCAN wasn't given.", "r²SCAN": 6.61, "HSE06": 6.6, "rev-vdW-DF2": 6.4}, {"member": "Mg", "note": "HSE06's value rests on elemental Y, and a hybrid is poorly suited to a metal with partly filled d bands. In DD-RSH-CAM a state came from a start with a further trapped hole, which r²SCAN wasn't given.", "r²SCAN": 4.1, "HSE06": 4.14, "rev-vdW-DF2": 3.82}, {"member": "Si", "note": "HSE06's value rests on elemental Y, and a hybrid is poorly suited to a metal with partly filled d bands.", "r²SCAN": 6.01, "HSE06": 5.86, "rev-vdW-DF2": 5.78}, {"member": "P", "note": "HSE06's value rests on elemental Y, and a hybrid is poorly suited to a metal with partly filled d bands.", "r²SCAN": 8.63, "HSE06": 8.33, "rev-vdW-DF2": 8.15}, {"member": "K", "note": "HSE06's value rests on elemental Y, and a hybrid is poorly suited to a metal with partly filled d bands. In HSE06 and DD-RSH-CAM a state came from a start with a further trapped hole, which r²SCAN wasn't given.", "r²SCAN": 7.47, "HSE06": 7.56, "rev-vdW-DF2": 7.1}, {"member": "Ca", "note": "HSE06's value rests on elemental Y, and a hybrid is poorly suited to a metal with partly filled d bands. It was also given starting structures that our other runs suggested, which other members may have lacked.", "r²SCAN": 2.47, "HSE06": 2.57, "rev-vdW-DF2": 2.25}, {"member": "Sc", "note": "HSE06's value rests on elemental Sc and Y, and a hybrid is poorly suited to a metal with partly filled d bands.", "r²SCAN": 0.72, "HSE06": 0.66, "rev-vdW-DF2": 0.68}, {"member": "Ti", "note": "The charge in mid-gap is +1 in r²SCAN, 0 in HSE06, +1 in rev-vdW-DF2. HSE06's value rests on elemental Ti and Y, and a hybrid is poorly suited to a metal with partly filled d bands.", "r²SCAN": 2.84, "HSE06": 2.68, "rev-vdW-DF2": 2.74}, {"member": "V", "note": "HSE06's value rests on elemental V and Y, and a hybrid is poorly suited to a metal with partly filled d bands. It was also given starting structures that our other runs suggested, which other members may have lacked.", "r²SCAN": 4.5, "HSE06": 3.73, "rev-vdW-DF2": 4.97}, {"member": "Cr", "note": "HSE06's value rests on elemental Cr and Y, and a hybrid is poorly suited to a magnetic metal. It was also given starting structures that our other runs suggested, which other members may have lacked.", "r²SCAN": 5.66, "HSE06": 5.42, "rev-vdW-DF2": 6.09}, {"member": "Fe", "note": "The charge in mid-gap is 0 in r²SCAN, −1 in HSE06, 0 in rev-vdW-DF2. HSE06's value rests on elemental Fe and Y, and a hybrid is poorly suited to a magnetic metal.", "r²SCAN": 7.21, "HSE06": 6.52, "rev-vdW-DF2": 7.54}, {"member": "Co", "note": "HSE06's value rests on elemental Co and Y, and a hybrid is poorly suited to a magnetic metal.", "r²SCAN": 7.89, "HSE06": 6.66, "rev-vdW-DF2": 8.49}, {"member": "Cu", "r²SCAN": 9.31, "rev-vdW-DF2": 9.2}, {"member": "Zn", "note": "HSE06's value rests on elemental Y, and a hybrid is poorly suited to a metal with partly filled d bands.", "r²SCAN": 7.14, "HSE06": 7.01, "rev-vdW-DF2": 6.92}, {"member": "Ga", "note": "HSE06's value rests on elemental Y, and a hybrid is poorly suited to a metal with partly filled d bands.", "r²SCAN": 6.52, "HSE06": 6.47, "rev-vdW-DF2": 6.29}, {"member": "Ge", "note": "The charge in mid-gap is +1 in r²SCAN, +1 in HSE06, −1 in rev-vdW-DF2. HSE06's value rests on elemental Y, and a hybrid is poorly suited to a metal with partly filled d bands.", "r²SCAN": 8.38, "HSE06": 8.31, "rev-vdW-DF2": 7.61}, {"member": "As", "note": "HSE06's value rests on elemental Y, and a hybrid is poorly suited to a metal with partly filled d bands.", "r²SCAN": 8.7, "HSE06": 8.55, "rev-vdW-DF2": 7.86}, {"member": "Sr", "note": "HSE06's value rests on elemental Y, and a hybrid is poorly suited to a metal with partly filled d bands.", "r²SCAN": 3.17, "HSE06": 3.25, "rev-vdW-DF2": 2.96}, {"member": "Zr", "note": "HSE06's value rests on elemental Y and Zr, and a hybrid is poorly suited to a metal with partly filled d bands.", "r²SCAN": 0.34, "HSE06": 0.41, "rev-vdW-DF2": 0.38}, {"member": "Nb", "note": "HSE06's value rests on elemental Nb and Y, and a hybrid is poorly suited to a metal with partly filled d bands.", "r²SCAN": 3.64, "HSE06": 3.62, "rev-vdW-DF2": 3.7}, {"member": "Mo", "note": "HSE06's value rests on elemental Mo and Y, and a hybrid is poorly suited to a metal with partly filled d bands.", "r²SCAN": 6.36, "HSE06": 6.43, "rev-vdW-DF2": 6.43}, {"member": "Ru", "note": "HSE06's value rests on elemental Ru and Y, and a hybrid is poorly suited to a metal with partly filled d bands.", "r²SCAN": 9.59, "HSE06": 9.12, "rev-vdW-DF2": 9.66}, {"member": "Rh", "note": "The charge in mid-gap is −1 in r²SCAN, −1 in HSE06, 0 in rev-vdW-DF2. HSE06's value rests on elemental Rh and Y, and a hybrid is poorly suited to a metal with partly filled d bands.", "r²SCAN": 9.87, "HSE06": 9.29, "rev-vdW-DF2": 9.94}, {"member": "Pd", "note": "HSE06's value rests on elemental Pd and Y, and a hybrid is poorly suited to a metal with partly filled d bands.", "r²SCAN": 10.11, "HSE06": 9.75, "rev-vdW-DF2": 10.16}, {"member": "Ag", "note": "HSE06's value rests on elemental Y, and a hybrid is poorly suited to a metal with partly filled d bands.", "r²SCAN": 10.02, "HSE06": 9.89, "rev-vdW-DF2": 9.75}, {"member": "Cd", "note": "HSE06's value rests on elemental Y, and a hybrid is poorly suited to a metal with partly filled d bands.", "r²SCAN": 6.96, "HSE06": 7.08, "rev-vdW-DF2": 6.88}, {"member": "In", "note": "HSE06's value rests on elemental Y, and a hybrid is poorly suited to a metal with partly filled d bands.", "r²SCAN": 5.79, "HSE06": 6.04, "rev-vdW-DF2": 5.83}, {"member": "Sn", "note": "HSE06's value rests on elemental Y, and a hybrid is poorly suited to a metal with partly filled d bands.", "r²SCAN": 6.7, "HSE06": 6.92, "rev-vdW-DF2": 6.44}, {"member": "Sb", "note": "HSE06's value rests on elemental Y, and a hybrid is poorly suited to a metal with partly filled d bands.", "r²SCAN": 7.82, "HSE06": 7.82, "rev-vdW-DF2": 7.12}, {"member": "Ba", "note": "HSE06's value rests on elemental Y, and a hybrid is poorly suited to a metal with partly filled d bands.", "r²SCAN": 4.75, "HSE06": 4.73, "rev-vdW-DF2": 4.43}, {"member": "La", "note": "HSE06's value rests on elemental La and Y, and a hybrid is poorly suited to a metal with partly filled d bands. It has no larger supercell.", "r²SCAN": 0.96, "HSE06": 0.92, "rev-vdW-DF2": 0.96}, {"member": "Ce", "note": "The charge in mid-gap is +1 in r²SCAN, 0 in HSE06, +1 in rev-vdW-DF2. HSE06's value rests on elemental Ce and Y, and a hybrid is poorly suited to a metal with partly filled d bands.", "r²SCAN": 0.58, "HSE06": 0.09, "rev-vdW-DF2": 0.7}, {"member": "Gd", "note": "The shift of VASP's values is 0.23 eV upwards. The 4f electrons of Gd are held in the core, in the metal too, which may move all these values alike by some tenths of an eV. Its 4f electrons are held in the core.", "r²SCAN": 0.29, "rev-vdW-DF2": 0.36}, {"member": "Er", "note": "The shift of VASP's values is 0.26 eV upwards. The 4f electrons of Er are held in the core, in the metal too, which may move all these values alike by some tenths of an eV. Its 4f electrons are held in the core.", "r²SCAN": 0.1, "rev-vdW-DF2": 0.16}, {"member": "Hf", "note": "HSE06's value rests on elemental Hf and Y, and a hybrid is poorly suited to a metal with partly filled d bands.", "r²SCAN": 0.28, "HSE06": 0.35, "rev-vdW-DF2": 0.32}, {"member": "Ta", "note": "HSE06's value rests on elemental Ta and Y, and a hybrid is poorly suited to a metal with partly filled d bands.", "r²SCAN": 3.23, "HSE06": 3.29, "rev-vdW-DF2": 3.1}, {"member": "W", "note": "The charge in mid-gap is +1 in r²SCAN, +1 in HSE06, +2 in rev-vdW-DF2. HSE06's value rests on elemental W and Y, and a hybrid is poorly suited to a metal with partly filled d bands. The shift of VASP's values is 0.20 eV downwards.", "r²SCAN": 6.85, "HSE06": 6.89, "rev-vdW-DF2": 6.73}, {"member": "Re", "note": "HSE06's value rests on elemental Re and Y, and a hybrid is poorly suited to a metal with partly filled d bands.", "r²SCAN": 9.05, "HSE06": 8.98, "rev-vdW-DF2": 8.83}, {"member": "Ir", "note": "HSE06's value rests on elemental Ir and Y, and a hybrid is poorly suited to a metal with partly filled d bands.", "r²SCAN": 11.13, "HSE06": 10.9, "rev-vdW-DF2": 11.07}, {"member": "Au", "note": "HSE06's value rests on elemental Y, and a hybrid is poorly suited to a metal with partly filled d bands. It has no larger supercell.", "r²SCAN": 11.25, "HSE06": 11.3, "rev-vdW-DF2": 10.92}, {"member": "Pb", "note": "HSE06's value rests on elemental Y, and a hybrid is poorly suited to a metal with partly filled d bands.", "r²SCAN": 7.97, "HSE06": 8.1, "rev-vdW-DF2": 7.62}, {"member": "Bi", "note": "HSE06's value rests on elemental Y, and a hybrid is poorly suited to a metal with partly filled d bands.", "r²SCAN": 7.15, "HSE06": 7.25, "rev-vdW-DF2": 6.7}], "agreement": {"margin": 0.1, "all methods": {"on_each_member's_sign": {"agree": 44, "disagree": 0, "too_close_to_tell": 2}, "on_each_pair's_order": {"agree": 965, "disagree": 36, "too_close_to_tell": 34}}, "rev-vdW-DF2 against r²SCAN": {"on_each_member's_sign": {"agree": 45, "disagree": 0, "too_close_to_tell": 1}, "on_each_pair's_order": {"agree": 989, "disagree": 15, "too_close_to_tell": 31}, "mean_difference": -0.138, "mean_absolute_difference_as_percent_of_the_mean_size": 4.1, "mean_absolute_difference_in_changes_between_members_as_percent_of_their_mean_size": 8.6}, "HSE06 against r²SCAN": {"on_each_member's_sign": {"agree": 41, "disagree": 0, "too_close_to_tell": 1}, "on_each_pair's_order": {"agree": 815, "disagree": 15, "too_close_to_tell": 31}, "mean_difference": -0.132, "mean_absolute_difference_as_percent_of_the_mean_size": 3.3, "mean_absolute_difference_in_changes_between_members_as_percent_of_their_mean_size": 8.8}}}, {"quantity": "its charge with the Fermi level in mid-gap", "methods_and_checks": ["Each member is one guest atom in a supercell at one k-point, corrected for the cell's size, and usually by a larger cell in r²SCAN, which in narrow gaps has four. With VASP its structures were searched for in PBEsol and relaxed in r²SCAN, with rVV10 where that is named. The hybrids HSE06 and DD-RSH-CAM, in our DFT code, start mainly from those and from each other's, and r²SCAN's levels are set against HSE06's band edges, so the three aren't independent. Spin–orbit coupling is left out. Where an element has several sites, members may be on different ones. A value that isn't settled is left out, and the members' own records have further doubts. On 104 measured levels r²SCAN was 14% of the gap off on average, which passed our mark. It missed on 3d metals on a site and in Ge. On 105 measured levels HSE06 was 13% of the gap off on average, which passed our mark. It missed on 3d metals on a site, on interstitials and in Ge. On 98 measured levels DD-RSH-CAM was 16% of the gap off on average, which passed our mark. It missed on 3d metals on a site, on interstitials, in Ge, on single acceptors, on interstitial hydrogen and on 3d metals. The tests of the method as it's run here weren't blind: the calculation, and our rules for which values count, were refined after results on those cases had been seen, though nothing was fitted to them. In earlier blind tests against measurement, all three passed our mark on hydrogen and missed it on single donors, and r²SCAN passed it on 3d metals and missed it on single acceptors. In the tallies, a charge of 0 or two equal charges count as too close to tell."], "members": [{"member": "Li", "note": "In DD-RSH-CAM a state came from a start with a further trapped hole, which r²SCAN wasn't given.", "r²SCAN": -2.0, "HSE06": -2.0, "DD-RSH-CAM": -2.0}, {"member": "Be", "note": "In HSE06 and DD-RSH-CAM a state came from a start with a further trapped hole, which r²SCAN wasn't given.", "r²SCAN": -1.0, "HSE06": -1.0, "DD-RSH-CAM": -1.0}, {"member": "B", "r²SCAN": 0.0, "HSE06": 0.0, "DD-RSH-CAM": 0.0}, {"member": "C", "r²SCAN": 1.0}, {"member": "Na", "note": "In HSE06 and DD-RSH-CAM a state came from a start with a further trapped hole, which r²SCAN wasn't given.", "r²SCAN": -2.0, "HSE06": -2.0, "DD-RSH-CAM": -2.0}, {"member": "Mg", "note": "In DD-RSH-CAM a state came from a start with a further trapped hole, which r²SCAN wasn't given.", "r²SCAN": -1.0, "HSE06": -1.0, "DD-RSH-CAM": -1.0}, {"member": "Si", "r²SCAN": 1.0, "HSE06": 1.0, "DD-RSH-CAM": 1.0}, {"member": "P", "r²SCAN": 0.0, "HSE06": 0.0, "DD-RSH-CAM": 2.0}, {"member": "K", "note": "In HSE06 and DD-RSH-CAM a state came from a start with a further trapped hole, which r²SCAN wasn't given.", "r²SCAN": -2.0, "HSE06": -2.0, "DD-RSH-CAM": -2.0}, {"member": "Ca", "note": "It was also given starting structures that our other runs suggested, which other members may have lacked.", "r²SCAN": -1.0, "HSE06": -1.0, "DD-RSH-CAM": -1.0}, {"member": "Sc", "r²SCAN": 0.0, "HSE06": 0.0, "DD-RSH-CAM": 0.0}, {"member": "Ti", "r²SCAN": 1.0, "HSE06": 0.0, "DD-RSH-CAM": 0.0}, {"member": "V", "note": "It was also given starting structures that our other runs suggested, which other members may have lacked.", "r²SCAN": 0.0, "HSE06": 0.0, "DD-RSH-CAM": 0.0}, {"member": "Cr", "note": "It was also given starting structures that our other runs suggested, which other members may have lacked.", "r²SCAN": 0.0, "HSE06": 0.0, "DD-RSH-CAM": 0.0}, {"member": "Fe", "r²SCAN": 0.0, "HSE06": -1.0, "DD-RSH-CAM": 0.0}, {"member": "Co", "r²SCAN": -1.0, "HSE06": -1.0, "DD-RSH-CAM": -1.0}, {"member": "Cu", "r²SCAN": -1.0}, {"member": "Zn", "r²SCAN": -1.0, "HSE06": -1.0, "DD-RSH-CAM": -1.0}, {"member": "Ga", "r²SCAN": 0.0, "HSE06": 0.0, "DD-RSH-CAM": 0.0}, {"member": "Ge", "r²SCAN": 1.0, "HSE06": 1.0, "DD-RSH-CAM": 1.0}, {"member": "As", "r²SCAN": 0.0, "HSE06": 0.0, "DD-RSH-CAM": 0.0}, {"member": "Sr", "r²SCAN": -1.0, "HSE06": -1.0, "DD-RSH-CAM": -1.0}, {"member": "Zr", "r²SCAN": 1.0, "HSE06": 1.0, "DD-RSH-CAM": 1.0}, {"member": "Nb", "r²SCAN": 1.0, "HSE06": 1.0, "DD-RSH-CAM": 1.0}, {"member": "Mo", "r²SCAN": 1.0, "HSE06": 1.0, "DD-RSH-CAM": 1.0}, {"member": "Ru", "r²SCAN": 0.0, "HSE06": 0.0, "DD-RSH-CAM": 0.0}, {"member": "Rh", "r²SCAN": -1.0, "HSE06": -1.0, "DD-RSH-CAM": -1.0}, {"member": "Pd", "r²SCAN": -1.0, "HSE06": -1.0, "DD-RSH-CAM": -1.0}, {"member": "Ag", "r²SCAN": -2.0, "HSE06": -2.0, "DD-RSH-CAM": -2.0}, {"member": "Cd", "r²SCAN": -1.0, "HSE06": -1.0, "DD-RSH-CAM": -1.0}, {"member": "In", "r²SCAN": 0.0, "HSE06": 0.0, "DD-RSH-CAM": 0.0}, {"member": "Sn", "r²SCAN": 1.0, "HSE06": 1.0, "DD-RSH-CAM": 1.0}, {"member": "Sb", "r²SCAN": 0.0, "HSE06": 0.0, "DD-RSH-CAM": 0.0}, {"member": "Ba", "r²SCAN": -1.0, "HSE06": -1.0, "DD-RSH-CAM": -1.0}, {"member": "La", "note": "It has no larger supercell.", "r²SCAN": 0.0, "HSE06": 0.0, "DD-RSH-CAM": 0.0}, {"member": "Ce", "r²SCAN": 1.0, "HSE06": 0.0, "DD-RSH-CAM": 1.0}, {"member": "Gd", "note": "Its 4f electrons are held in the core.", "r²SCAN": 0.0, "DD-RSH-CAM": 0.0}, {"member": "Er", "note": "Its 4f electrons are held in the core.", "r²SCAN": 0.0, "DD-RSH-CAM": 0.0}, {"member": "Hf", "r²SCAN": 1.0, "HSE06": 1.0, "DD-RSH-CAM": 1.0}, {"member": "Ta", "r²SCAN": 2.0, "HSE06": 2.0, "DD-RSH-CAM": 2.0}, {"member": "W", "r²SCAN": 1.0, "HSE06": 1.0, "DD-RSH-CAM": 1.0}, {"member": "Re", "r²SCAN": 1.0, "HSE06": 1.0, "DD-RSH-CAM": 1.0}, {"member": "Ir", "r²SCAN": 0.0, "HSE06": 0.0, "DD-RSH-CAM": 0.0}, {"member": "Au", "note": "It has no larger supercell.", "r²SCAN": -1.0, "HSE06": -1.0, "DD-RSH-CAM": -1.0}, {"member": "Pb", "r²SCAN": -1.0, "HSE06": -1.0, "DD-RSH-CAM": -1.0}, {"member": "Bi", "r²SCAN": 0.0, "HSE06": 0.0, "DD-RSH-CAM": 0.0}], "agreement": {"all methods": {"on_each_member's_sign": {"agree": 26, "disagree": 0, "too_close_to_tell": 18}, "on_each_pair's_order": {"agree": 648, "disagree": 11, "too_close_to_tell": 287}}, "DD-RSH-CAM against r²SCAN": {"on_each_member's_sign": {"agree": 27, "disagree": 0, "too_close_to_tell": 17}, "on_each_pair's_order": {"agree": 672, "disagree": 11, "too_close_to_tell": 263}, "mean_difference": 0.0227, "mean_absolute_difference_as_percent_of_the_mean_size": 9.1, "mean_absolute_difference_in_changes_between_members_as_percent_of_their_mean_size": 12.5}, "HSE06 against r²SCAN": {"on_each_member's_sign": {"agree": 26, "disagree": 0, "too_close_to_tell": 16}, "on_each_pair's_order": {"agree": 605, "disagree": 0, "too_close_to_tell": 256}, "mean_difference": -0.0714, "mean_absolute_difference_as_percent_of_the_mean_size": 9.1, "mean_absolute_difference_in_changes_between_members_as_percent_of_their_mean_size": 12.1}}}, {"quantity": "the distance from the guest to its nearest atom at that charge, in Å", "methods_and_checks": ["It is VASP's, in the first supercell, after a search in PBEsol, and wasn't checked against measurement. Each functional relaxes from the last one's structure, and stops once it's predicted to gain under 8 meV more (16 in r²SCAN, after its first step), so distances may be a few hundredths of an Å off its own minimum, or still the last one's."], "members": [{"member": "Li", "note": "In DD-RSH-CAM a state came from a start with a further trapped hole, which r²SCAN wasn't given.", "r²SCAN": 2.33}, {"member": "Be", "note": "In HSE06 and DD-RSH-CAM a state came from a start with a further trapped hole, which r²SCAN wasn't given.", "r²SCAN": 1.59}, {"member": "B", "r²SCAN": 1.39}, {"member": "C", "r²SCAN": 1.29}, {"member": "Na", "note": "In HSE06 and DD-RSH-CAM a state came from a start with a further trapped hole, which r²SCAN wasn't given.", "r²SCAN": 2.4}, {"member": "Mg", "note": "In DD-RSH-CAM a state came from a start with a further trapped hole, which r²SCAN wasn't given.", "r²SCAN": 2.23}, {"member": "Si", "r²SCAN": 1.72}, {"member": "P", "r²SCAN": 1.69}, {"member": "K", "note": "In HSE06 and DD-RSH-CAM a state came from a start with a further trapped hole, which r²SCAN wasn't given.", "r²SCAN": 2.5}, {"member": "Ca", "note": "It was also given starting structures that our other runs suggested, which other members may have lacked.", "r²SCAN": 2.36}, {"member": "Sc", "r²SCAN": 2.22}, {"member": "Ti", "r²SCAN": 2.08}, {"member": "V", "note": "It was also given starting structures that our other runs suggested, which other members may have lacked.", "r²SCAN": 2.13}, {"member": "Cr", "note": "It was also given starting structures that our other runs suggested, which other members may have lacked.", "r²SCAN": 2.0}, {"member": "Fe", "r²SCAN": 2.11}, {"member": "Co", "r²SCAN": 2.17}, {"member": "Cu", "r²SCAN": 1.94}, {"member": "Zn", "r²SCAN": 2.22}, {"member": "Ga", "r²SCAN": 2.05}, {"member": "Ge", "r²SCAN": 1.96}, {"member": "As", "r²SCAN": 2.01}, {"member": "Sr", "r²SCAN": 2.44}, {"member": "Zr", "r²SCAN": 2.18}, {"member": "Nb", "r²SCAN": 2.17}, {"member": "Mo", "r²SCAN": 2.17}, {"member": "Ru", "r²SCAN": 2.08}, {"member": "Rh", "r²SCAN": 2.35}, {"member": "Pd", "r²SCAN": 2.23}, {"member": "Ag", "r²SCAN": 2.47}, {"member": "Cd", "r²SCAN": 2.36}, {"member": "In", "r²SCAN": 2.24}, {"member": "Sn", "r²SCAN": 2.16}, {"member": "Sb", "r²SCAN": 2.34}, {"member": "Ba", "r²SCAN": 2.52}, {"member": "La", "note": "It has no larger supercell.", "r²SCAN": 2.4}, {"member": "Ce", "r²SCAN": 2.3}, {"member": "Gd", "note": "Its 4f electrons are held in the core.", "r²SCAN": 2.33}, {"member": "Er", "note": "Its 4f electrons are held in the core.", "r²SCAN": 2.29}, {"member": "Hf", "r²SCAN": 2.17}, {"member": "Ta", "r²SCAN": 2.1}, {"member": "W", "r²SCAN": 2.18}, {"member": "Re", "r²SCAN": 2.17}, {"member": "Ir", "r²SCAN": 2.15}, {"member": "Au", "note": "It has no larger supercell.", "r²SCAN": 2.24}, {"member": "Pb", "r²SCAN": 2.48}, {"member": "Bi", "r²SCAN": 2.37}]}]}